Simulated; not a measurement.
{"formula": "Cu2PdF6", "space_group": "C2/c", "property": "lattice thermal conductivity", "of": {"temperature_K": 300}, "method": {"name": "harmonic phonons by finite displacements in r²SCAN", "program": "Our DFT code for the forces and phonopy 4.13 for the interpolation, with our own scripts for the force constants and sums", "known_error": "In our tests of r²SCAN, 11 of 136 crystals with a measured structure had an imaginary mode, and in 7 crystals whose lowest mode was at 20i to 73i cm⁻¹, VASP's lay within 9 cm⁻¹ of it."}, "notes": ["Wavevectors q are in the reciprocal axes of the conventional cell.", "The remaining notes are on the crystal's structure and ground state.", "r²SCAN can choose the wrong magnetic order, or give one to a crystal that really has none."], "caution": "Some of these results are doubtful; see the notes after them.", "values": {"conductivity_W_per_m_K": null}, "structure": {"cell": {"a": 8.467, "b": 9.845, "c": 5.902, "beta": 102.14}, "sites": [["Cu", "8f", 0.1377, 0.0868, 0.115], ["Pd", "4e", 0, 0.4057, 0.25], ["F", "8f", 0.0882, 0.0976, 0.5247], ["F", "8f", 0.1553, 0.45, 0.705], ["F", "8f", 0.158, 0.2734, 0.1722]], "relaxed_in": "r²SCAN", "starting_structure": "a calculated one from the Alexandria database"}, "ground_state": {"method": "r²SCAN", "program": "our DFT code", "energy_above_hull_meV_per_atom": 112, "magnetic_order": "antiferromagnetic"}, "notes_on_the_results": {"notes": ["No conductivity was calculated, since the Boltzmann equation needs every phonon to be real.", "There are imaginary modes at 1 of the 6 wavevectors that were calculated. The lowest calculated mode is 28i cm⁻¹ at the zone-boundary point q = (1, 0, 0). It has 51% of its kinetic energy on Cu and 45% on F. F moves furthest. So the crystal would distort at 0 K, unless zero-point motion prevents it. Heat can make such a structure stable, which harmonic phonons can't show.", "The remaining notes are on the crystal's structure and ground state.", "Without a U, the gap in r²SCAN of a compound with moments on an open d shell can be several times too narrow."]}, "run_times": {"this_property": ["Our DFT code, r²SCAN single point, 125 runs (spin-polarised): from 43 s (18 atoms, 288 k-points) to 11 min (36 atoms, 144 k-points) on 16 vCPUs, summing to 9.2 h.", "Our DFT code, PBEsol+U single point, 4 runs (18 atoms, spin-polarised): from 12 s (3×3×3 k-mesh, light settings) to 34 s (40 k-points) on 4 vCPUs (Intel Xeon), summing to 79 s.", "Our DFT code, PBEsol+U single point, 2 runs (18 atoms, spin-polarised): 31 s (192 k-points) and 74 s (160 k-points) on 16 vCPUs.", "Our DFT code, PBEsol+U search for the lowest filling of the orbitals, 2 runs (18 atoms, 12 k-points, spin-polarised, light settings): 15 to 19 s each on 4 vCPUs (Intel Xeon).", "Our DFT code, PBEsol+U relaxation, 2 runs (18 atoms, 80 k-points, spin-polarised): 14 s (2 steps) and 95 s (11 steps) on 16 vCPUs.", "Our DFT code, PBEsol+U single point with band energies, 2 runs (18 atoms, 160 k-points, spin-polarised): 37 s (bands at 17 k-points) and 77 s (bands at 146 k-points) on 16 vCPUs (Intel Xeon).", "Our DFT code, PBEsol+U DFPT permittivity and Born charges with their ground state (18 atoms, 160 k-points, further k-points of its own for the field's response, spin-polarised): 3.2 min on 16 vCPUs (Intel Xeon).", "phonopy, phonon spectrum and thermal properties from given force constants (18 atoms): 8 s on 4 vCPUs (AMD EPYC).", "phonopy, phonon density of states from given force constants (18 atoms): 4 s on 4 vCPUs (AMD EPYC).", "Together these used 150 vCPU-hours."]}}